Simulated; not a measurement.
{"step": "AlH3(N(CH3)3)* → AlH2(N(CH3)3)* + H*", "covered_by": "Ti*, 26 in the cell, or 19.0 a nm²", "face": "γ-TiAl(110)", "about": "Part of a network of reactions for the thermal atomic layer deposition of TiAl on itself. The slab was cut from the crystal at rev-vdW-DF2's lattice (a = 2.808, c = 4.064 Å), and is 8.4 Å thick, with its lowest 57% of atoms held and Al outermost. Its indices are those of the usual four-atom cell, whose a is √2 times that one. In rev-vdW-DF2 it had the lowest surface energy, by only 1 to 3%, of 8 endings of 5 low-index faces that aren't polar, each in its smallest cell, at chemical potentials midway between those of the film's equilibria with its two neighbouring solids. In rev-vdW-DF2's tests of this slab with Cl, CO and an adatom, a finer k-mesh than the energies' moved an energy of adsorption by up to 0.02 eV (1.3%), a wider cell (where the site was the same) by 0.02 eV (1.4%), and more held layers by 0.09 eV (6.0%), where the percentages are of those energies' mean size. The film is taken to be this form of the crystal, though it may grow in another, or be amorphous. The clean slab has no moment in rev-vdW-DF2, but r²SCAN+rVV10 has a magnetic state that is 5 meV an atom lower, which isn't used.", "method": "Plane-wave PAW DFT in our DFT code. rev-vdW-DF2 made the structures and vibrations, from starts that learned potentials proposed, and r²SCAN+rVV10, optB88-vdW and RPBE are single points on those structures. optB88-vdW is close kin to rev-vdW-DF2, so their agreement shows little. RPBE has no dispersion, so it binds large fragments too weakly, to the slab and to each other. A star marks what is adsorbed. Energies are electronic, with no zero-point energy unless they say so. PET-MAD ran with D3 dispersion. The slab is Al48Ti36, with its lowest 48 atoms held, in a cell of 1.37 nm² by 30 Å, with a dipole correction. Its k-mesh is 2×2 shifted for structures and 3×3 for energies, which are extrapolated from a Gaussian smearing of 0.2 eV. Each energy had a search for lower electronic states. rev-vdW-DF2's also tested for a magnet, and the other methods have spin only where it found one. In a bond or a structure the slab's atoms are marked (s) and the layer's (l), and z is from the slab's highest atom under the layer alone. Atoms count as bonded within 1.22 times the sum of their covalent radii plus 0.1 Å, and hollows of different stacking aren't told apart. Wavenumbers are with the slab held still, so by the reduced mass the stretch of a bond to one of its atoms is too low, by up to about half where that atom is much the lighter. The layer is held still too, so the stretch of a heavy atom's bond to one of its light atoms can be several times too low. The layer serves as the surface. Its atoms stay near their places in the lowest arrangement found in which all touch the slab, and none of the slab's moves by over about 1.8 Å. Each energy is taken against that layer alone. Whatever the equation names is added to the whole layer. Whether such a layer would form, or last at a process's temperature, isn't tested here. Each reactant and product is at its lowest found, in a cell of its own with the whole layer.", "the_layer_alone_in_rev-vdW-DF2": {"copies_by_their_bonds": {"Ti to 4 Al and 1 Ti": 12, "Ti to 1 Al": 10, "Ti to 2 Al": 4}, "contacts_of_bonding_length_between_copies": {"Ti–Ti": 82}}, "search": "The learned potential PET-MAD began 18 scans and 40 guesses with the bonds half made, and refined the lowest. Another search began from a low pose of AlH3(N(CH3)3)* that DFT had relaxed. DFT tried only the lowest few paths, and a lower one may exist. Moves between sites are taken to be faster than the step.", "known_errors": ["Against 15 barriers of small molecules on Ru, Rh, Ir and NiAl, derived from measurements (three are those of functionals that match molecular beams, one of them RPBE), the mean absolute error was 0.41 eV (46% of the mean size) in rev-vdW-DF2, 0.50 (55%) in r²SCAN+rVV10, 0.35 (39%) in optB88-vdW and 0.16 (18%) in RPBE. On average rev-vdW-DF2 put the 7 from the gas 0.56 eV (77%) too low, the 5 splittings on the surface 0.29 eV (31%) too low and the 3 recombinations 0.28 eV (22%) too high. In rev-vdW-DF2, 29 differences between them of over 0.2 eV (0.87 on average) were 58% off, and 86% had the right sign. So rev-vdW-DF2 missed our pass mark (0.2 eV and 25%, with differences under 50% off and 85% right in sign). RPBE met it. Trends between faces are barely tested. No measured case had a halogen, a precursor or a large ligand, or was on Mo or a silicide.", "In all 26 whole reactions that were checked against tabulated enthalpies (of metal halides, carbonyls and RuO₄), all four methods put the way from the gaseous precursor to the film too far uphill, by a mean 1.6 to 1.9 eV a molecule (47% to 57% of the mean size). Their spread doesn't show this error, and how it's shared among the steps is unknown.", "That check is of clean faces. Among spectators only two values were checked, water's binding among O on Ru and CO's barrier to burning among O on Rh (with 0.44 of a layer, against the measured 0.5), and the mean absolute error was 0.18 eV (20% of the mean size) in rev-vdW-DF2, 0.33 (37%) in r²SCAN+rVV10, 0.18 (21%) in optB88-vdW and 0.27 (30%) in RPBE. These are too few for a pass.", "A lower arrangement may exist. A fragment that is no step's reactant has seldom had such a start.", "Of 161 random states and tops on covered faces, a search twice as long from another seed found one lower by over 0.1 eV for 29 (18%), by 1.12 eV at most, and only a higher one for 25. It found one for 1 of the 2 that had none.", "In 14 random cases with no spin in the narrower cells, VASP's r²SCAN+rVV10 gave the saddles' heights over their two ends within 0.008 eV of this program's on average (1.0% of their mean size), and 0.04 eV at worst."], "outcome": "The top is a saddle that was converged on DFT's forces, with a negative curvature along its mode. DFT relaxations from its two sides gave the structures before and after it. Those could stop at 0.05 eV/Å, so either may be a shelf and no true minimum.", "top_above_the_reactants_eV": {"covered": {"rev-vdW-DF2": 0.13, "r²SCAN+rVV10": 0.15, "optB88-vdW": 0.14, "RPBE": 0.15, "range": "0.02 eV, 14% of their mean size (0.02 eV without RPBE)"}, "clean": {"rev-vdW-DF2": 0.22, "r²SCAN+rVV10": 0.23, "optB88-vdW": 0.28, "RPBE": 0.3}}, "top_above_the_free_molecule_eV": {"covered": {"r²SCAN+rVV10": -5.52, "optB88-vdW": -4.89, "RPBE": -3.95, "signs": "agree"}, "clean": {"rev-vdW-DF2": -1.68, "r²SCAN+rVV10": -1.94, "optB88-vdW": -1.55, "RPBE": -0.74}}, "rise_of_the_top_from_the_clean_face_eV": {"r²SCAN+rVV10": -3.58, "optB88-vdW": -3.34, "RPBE": -3.22, "signs": "agree"}, "rates": {"about": "By transition-state theory, at kT/h over the highest in free energy of the top and the two sides, with no tunnelling, diffusion or count of equivalent paths. Where two fragments meet, a constant is per site, and is to be multiplied by both coverages. The adsorbate's atoms vibrate harmonically on a rigid slab, with imaginary modes and those under 50 cm⁻¹ raised to that, which understates the entropy of what is loosely bound. They leave out the layer's own vibrations and the entropy of its arrangements. The products apart have no energy here, so no rise to them is counted.", "°C": [200, 300, 400], "forward": {"rev-vdW-DF2_zero_point_change_to_the_top_eV": -0.06, "rev-vdW-DF2_prefactor_over_the_top_at_300_°C_per_s": "1.4e+13", "log10_rate_constant_per_s": {"rev-vdW-DF2": [12.3, 12.5, 12.7], "r²SCAN+rVV10": [12.1, 12.3, 12.5], "optB88-vdW": [12.3, 12.5, 12.6], "RPBE": [12.1, 12.3, 12.5], "range": [0.2, 0.2, 0.2], "range_without_RPBE": [0.2, 0.2, 0.2]}}}, "in_rev-vdW-DF2": {"apart": {"AlH3(N(CH3)3)*": "Al to 6 Ti; H to 3 Ti; H to 2 Ti (×2)", "H*": "H to 3 Ti"}, "along_the_path": {"before": {"eV_against_the_top_on_the_structures_mesh": -0.13, "parting_Al1–H17_Å": 1.9, "bonded": "Al to 6 Ti; H to 3 Ti; H to 2 Ti (×2)"}, "top": {"eV_against_the_top_on_the_structures_mesh": 0.0, "parting_Al1–H17_Å": 2.68, "bonded": "Al to 6 Ti; H to 3 Ti; H to 2 Ti (×2)"}, "after": {"eV_against_the_top_on_the_structures_mesh": -0.47, "parting_Al1–H17_Å": 3.75, "bonded": "Al to 6 Ti; H to 3 Ti (×2); H to 2 Ti"}}, "at_the_top": {"bonds_to_the_slab_Å": {"Al1–Ti(l)": [2.72, 2.74, 2.86, 2.87, 2.9, 2.91], "H15–Ti(l)": [1.94, 1.98, 2.03], "H16–Ti(l)": [1.94, 1.99], "H17–Ti(l)": [1.95, 2.0]}, "own_bonds_Å": {"Al1–N6": 2.15, "C2–N6": 1.48, "N6–C7": 1.48, "N6–C11": 1.48, "Al1–H15": 1.97, "Al1–H16": 1.91}, "bader_charge_e": "not given, as its basins were doubtful", "work_function_eV": {"the_layer_alone": 3.67, "with_it": 3.02}, "wavenumbers_cm-1": "441i 48 64 65 119 145 183 237 247 265 299 303 312 414 415 472 643 751 787 801 980 983 1024 1029 1036 1073 1078 1089 1134 1145 1202 1224 1228 1374 1384 1414 1416 1421 1424 1440 1446 1452 2904 2910 2917 2974 2987 2999 3001 3016 3033", "structure_Å": "Al1 0.00 0.00 3.09; C2 -0.97 1.32 5.65; H3 -1.97 0.93 5.37; H4 -0.92 1.46 6.74; H5 -0.82 2.28 5.15; N6 0.07 0.36 5.21; C7 1.40 0.89 5.58; H8 1.47 1.02 6.67; H9 2.18 0.19 5.23; H10 1.55 1.87 5.08; C11 -0.13 -0.94 5.89; H12 0.63 -1.65 5.54; H13 -0.06 -0.81 6.98; H14 -1.12 -1.34 5.62; H15 -1.03 1.58 2.54; H16 -1.77 -0.62 3.48; H17 -0.17 -2.68 3.05; Ti(l) 2.54 0.43 2.16; Ti(l) -2.68 0.60 2.27; Ti(l) 0.09 1.85 0.86; Ti(l) -1.78 -2.09 2.14; Ti(l) 0.02 -0.88 0.52; Ti(l) 1.54 -2.21 2.13; Ti(l) -1.89 3.31 2.13"}}, "doubts": ["Some of these results are doubtful; see the notes after them."], "notes_on_the_results": {"doubts": ["AlH3(N(CH3)3)* moves distant atoms of the slab or the layer by up to 0.76 Å, so its energy may include a change of the face itself.", "In rev-vdW-DF2 3 of 6 starts of AlH3(N(CH3)3)* didn't stay as they were. The lowest of those became AlH(N(CH3)3)* + 2 H*, 0.36 eV below the given state, which may be short-lived.", "On PET-MAD 81 of 112 starts of AlH3(N(CH3)3)* broke up, so it may split as it lands. Its state is only the lowest that stayed whole.", "H* moves distant atoms of the slab or the layer by up to 1.02 Å, so its energy may include a change of the face itself.", "The top moves distant atoms of the slab or the layer by up to 0.76 Å, so its energy may include a change of the face itself."]}, "run_times": ["a search for a fragment's layers with the learned potential PET-MAD (112 atoms): 2,841 s on 16 vCPUs (AMD EPYC).", "anneals by molecular dynamics, and relaxations with a learned potential, and not DFT (110 atoms): 113 s on one shared H100.", "relaxations with a learned potential, and not DFT (110 atoms): 1 s on one shared H100.", "rev-vdW-DF2 relaxation of a slab in our DFT code, 2 runs (110 atoms): 128 to 293 s each on 16 vCPUs (AMD EPYC).", "rev-vdW-DF2 single point on a slab in our DFT code, with a search for lower electronic states, 4 runs (110 to 127 atoms): 38 to 781 s each on 16 vCPUs (AMD EPYC).", "a search for a fragment's poses with the learned potential PET-MAD (127 atoms): 2,849 s on 16 vCPUs (AMD EPYC).", "a search for a step's saddles with the learned potential PET-MAD, 2 runs (127 atoms): 1,269 to 2,209 s each on 16 vCPUs (AMD EPYC 9755, Intel Xeon).", "rev-vdW-DF2 search for a saddle and its ends in our DFT code, with the learned potential PET-MAD choosing the steps, 3 runs (127 atoms): 2,614 to 40,980 s each on 16 vCPUs (AMD EPYC 9755, Intel Xeon).", "r²SCAN+rVV10 single point on a slab in our DFT code, with a search for lower electronic states, 2 runs (110 to 127 atoms): 316 to 706 s each on 16 vCPUs (AMD EPYC, Intel Xeon).", "optB88-vdW single point on a slab in our DFT code, with a search for lower electronic states, 2 runs (110 to 127 atoms): 174 to 175 s each on 16 vCPUs (Intel Xeon).", "RPBE single point on a slab in our DFT code, with a search for lower electronic states, 2 runs (110 to 127 atoms): 66 to 85 s each on 16 vCPUs (AMD EPYC).", "rev-vdW-DF2 relaxation of a held top in our DFT code, with the learned potential PET-MAD choosing the steps, 2 runs (127 atoms): 1,915 to 2,005 s each on 16 vCPUs (Intel Xeon).", "rev-vdW-DF2 force constants of an adsorbate by finite differences in our DFT code, 3 runs (127 atoms): 739 to 1,082 s each on 16 vCPUs (AMD EPYC)."]}